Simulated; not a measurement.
{"formula": "LiCeSn2Br8", "space_group": "P2/m", "property": "Bader charges", "method": {"name": "r²SCAN+U (U = 1 eV on Ce), with Bader's analysis of the density", "program": "our DFT code", "known_error": "In our tests on over 100 crystals, our DFT code's and VASP's mean charges of an element differed by 0.01 e in the median, and by about 0.3 e at most, in perchlorates, where our DFT code's match a calculation with all the electrons."}, "notes": ["Sites are numbered by element in the order of the structure's list, and are given only where an element's atoms differ by 0.05 e or more.", "A Bader charge is not an oxidation state: in a salt it's usually smaller, and in an alloy it also counts how the atoms share the space.", "Our own script averages the atoms' charges, and gives any maximum of the density on a bond between two like atoms of a non-metal or metalloid to those atoms.", "The values leave out spin–orbit coupling.", "The remaining notes are on the crystal's structure and ground state.", "In our tests on UO₂, CeO₂ and CeF₃, the gap in r²SCAN+U was about 1 to 3 eV too narrow (against the measured gaps in Chen and Kaltsoyannis, J. Phys. Chem. C 126, 11426, 2022; Lukens et al., Chemical Science, 2023; and Itoh et al., Journal of Luminescence, 2009).", "r²SCAN+U can choose the wrong magnetic order, or give one to a crystal that really has none."], "caution": "The crystal's structure or ground state is in some doubt; see the notes after the results.", "values": {"mean_charges_e": {"Li": 0.92, "Ce": 2.0, "Sn": 1.22, "Br": -0.67}, "charges_of_unlike_sites_e": {"Br1": -0.61, "Br2": -0.67, "Br3": -0.71}, "mean_basin_volumes_Å3": {"Li": 4.3, "Ce": 21.5, "Sn": 24.0, "Br": 41.3}}, "structure": {"cell": {"a": 6.733, "b": 8.53, "c": 7.152, "beta": 92.26}, "sites": [["Li", "1a", 0, 0, 0], ["Ce", "1b", 0, 0.5, 0], ["Sn", "2l", 0.5, 0.2374, 0.5], ["Br", "2m", 0.2624, 0, 0.6574], ["Br", "2n", 0.2381, 0.5, 0.6699], ["Br", "4o", 0.234, 0.2346, 0.1519]], "relaxed_in": "r²SCAN+U (U = 1 eV on Ce)", "starting_structure": "a calculated one from the Alexandria database"}, "ground_state": {"method": "r²SCAN+U", "program": "our DFT code", "energy_above_hull_meV_per_atom": 46, "magnetic_order": "ferromagnetic", "kind_of_order_is_decided_in_this_method": false}, "notes_on_the_results": {"notes": ["The remaining notes are on the crystal's structure and ground state.", "The magnetic order is undecided, since the lowest states are too close to rank with confidence."]}, "run_times": {"this_property": ["Our DFT code, r²SCAN+U single point with Bader charges (12 atoms, 96 k-points, spin-polarised): 42 s on 16 vCPUs (Intel Xeon)."]}}